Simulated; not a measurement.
{"formula": "MgSnSb", "space_group": "Cm", "property": "plasma frequency and Fermi velocity", "method": {"name": "r²SCAN+rVV10", "program": "The DFT code and BoltzTraP2 26.3.1", "known_error": "In our tests on 28 metals, its plasma frequencies missed the measured ones by 13% in the median and were mostly too high, most of all in the magnets Fe and FeSn, at 1.7 and 2.6 times the measured."}, "notes": ["BoltzTraP2 interpolated the bands from 12162 irreducible k-points. The sums over the Fermi surface are at 300 K, without spin–orbit coupling. The plasma frequency is Drude's, unscreened. All electrons are taken to have one mean free path λ, which isn't calculated. Correlations that make electrons heavier are left out."], "caution": "Some of these results are doubtful; see the notes after them.", "structure": {"cell": {"a": 8.033, "b": 4.873, "c": 9.88, "beta": 98.04}, "sites": [["Mg", "2a", 0, 0, 0], ["Mg", "2a", 0.4587, 0, 0.7641], ["Sn", "2a", 0.4612, 0, 0.3377], ["Sn", "2a", 0.8148, 0, 0.4288], ["Sb", "2a", 0.3523, 0, 0.0537], ["Sb", "2a", 0.7936, 0, 0.7127]], "relaxed_in": "r²SCAN+rVV10", "starting_structure": "a calculated one from the Alexandria database"}, "values": {"plasma_frequency_eV": 0.62, "rms_fermi_velocity_1e5_m_per_s": 3.79, "resistivity_times_mean_free_path_1e-16_ohm_m2": 516, "lowest_plasma_frequency_eV": 0.36, "highest_plasma_frequency_eV": 0.8, "resistivity_times_mean_free_path_along_best_axis_1e-16_ohm_m2": 309, "resistivity_times_mean_free_path_along_worst_axis_1e-16_ohm_m2": null}, "ground_state": {"method": "r²SCAN+rVV10", "program": "dft", "energy_above_hull_meV_per_atom": 77, "magnetic_order": "none"}, "notes_on_the_results": {"notes": ["The plasma frequency is 0.80 eV along b, 0.61 at 11° from a and 0.36 at 11° from the normal to the ab plane, with a root mean square of 0.62. On their own k-mesh, these sums have 0.032 states per eV and atom at the Fermi level.", "The resistivity times λ is 309 × 10⁻¹⁶ Ω m² along b, 536 at 12° from a and 1400 at 12° from the normal to the ab plane, with a harmonic mean of 516. A product of over 999 isn't given as a value, since it is only rough, and the k-mesh's noise can make it far too low.", "In this method it has few carriers, whose number rests on a slight overlap of the bands, so these figures are only rough.", "The remaining notes are on the crystal's structure and ground state.", "The crystal's relaxation began in space group P1 with 6 atoms in the primitive cell, and ended within 0.03 Å of the higher symmetry of space group Cm.", "The ground state's bands, in r²SCAN+rVV10, touch or overlap only slightly, and that functional can close a real gap."]}, "run_times": {"this_property": ["r²SCAN+rVV10 single point with band energies, 13 runs (6 atoms, 252 k-points): from 16 s (bands at 202 k-points) to 67 s (bands at 3,040 k-points) on 16 vCPUs (AMD EPYC), summing to 8.3 min.", "BoltzTraP2, band interpolation and Boltzmann transport, 3 runs (6 atoms): from 2 s (2 bands, 202 irreducible k-points) to 11 s (3 bands, 1,522 irreducible k-points) on 4 vCPUs (AMD EPYC), summing to 16 s.", "BoltzTraP2, band interpolation and Boltzmann transport, 2 runs (6 atoms, 3 bands): 41 s (4,622 irreducible k-points) and 6.6 min (12,162 irreducible k-points) on 32 vCPUs (AMD EPYC).", "Together these used 6.1 vCPU-hours."]}}